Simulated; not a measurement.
{"material": "amorphous SiO₂/largely crystalline HfO₂ with an oxide layer of W", "family": "dipole layers between amorphous silica and largely crystalline hafnia", "design": {"dopant": "W", "codopant": null, "share": 50}, "added_cations_1e14_per_cm2": {"W": 7.26}, "method": "Learned potentials made this structure. NEP89 quenched the two films, and PET-MAD relaxed them, and then, with every mass set to 25 u, melted the middle of the stack at 5000 K, held it at 3200 K for 4.5 ps, cooled it to 1400 K in 9 ps and then to 100 K, and relaxed it. r²SCAN at 500 eV (PAW, Γ point, dipole correction) then relaxed it for up to 12 steps, towards 0.12 eV/Å. Atoms tagged 0 stayed where the potentials put them, and those tagged 2 moved as one body. The undoped stacks' and crystalline oxides' values were calculated beforehand in the DFT code, with the same PAW files. A threshold shift is the vacuum step of a blank, which is the same stack with a layer of HfO₂, less this stack's.", "check_against_measurements": "This method missed its check: for six elements, differences between mean shifts were 0.32 V off, where 0.25 was allowed and predicting no change gives 0.44. That supports a large change's direction, and not its size. The other quantities are unchecked. No measured shift was compared for W.", "limits": "There is no silicon channel, gate metal or fixed charge, and the layer was put at the interface by hand. The potentials have no explicit long-range electrostatics. PET-MAD's energies favour large dipoles more than r²SCAN's do, so it probably exaggerates differences between layers. The slab's free faces can set its gap. The melt's height is fixed by an assumed volume for each oxide, which the added thickness mostly repeats.", "note": "This is one small glass. Its step scatters from glass to glass by 0.6 to 1.2 V, depending on the layer, so only the mean of many is a prediction. A state's shares are as the DFT code divides it among the atoms, and another division would give other shares.", "zero_of_the_shifts": "The blank only adds HfO₂ to HfO₂, which should shift nothing, yet its vacuum step lies 0.26 ± 0.05 V from that of the stack with no layer, for an unknown cause. So the zero of these shifts is unsure by about that much, and those from the blank were mostly more negative than the measured ones. This layer's mean shift is negative from the blank and positive from the stack with no layer, so the calculation doesn't show which way it moves a threshold.", "threshold_shift_of_all_cells_V": {"mean": -0.239, "standard_error": 0.08, "cells": 127, "mean_from_the_stack_with_no_layer": 0.022}, "r2SCAN": {"vacuum_step_hafnia_less_silica_eV": -1.13, "slab_gap_eV": 2.607, "highest_filled_state_shares": {"Si": 0.0, "O": 0.94, "Hf": 0.06, "W": 0.0}, "lowest_empty_state_shares": {"Si": 0.0, "O": 0.39, "Hf": 0.03, "W": 0.58}, "threshold_shift_V": 0.169, "largest_force_left_eV_per_angstrom": 0.132, "dopants": {"W": {"effective_coordination_number": 4.16, "oxygen_bond_angstrom": 1.816, "share_of_its_oxygens_on_Si": 0.06, "share_of_its_oxygens_on_Hf": 0.5}}, "Si_O_Si_bridges": 47, "oxygens_on_one_Si": 2, "O_O_bonds": 0}, "structure_from_the_learned_potentials": {"cell_angstrom": [10.5, 10.5, 31.0], "elements": "Si O Si O O Si Si O Si O O O O Si O Si O O O O Si O Si O O Si Si Si O O O O Si O O Si O O O Si O O O Si O Si O O O O O O O Si Si O O O O O O O Si Si Si O Si O O Si O O Hf Hf Hf Hf Hf O O O Hf Hf O Hf Hf O O O O O O Hf O O O O O O Hf Hf O Hf O O O O O O Hf O O O Hf O Hf O Hf Hf O O O O O Hf O Hf O O O O O Hf Hf O Hf Hf O O O O O O O O O O O W O W W W W O O O O O W O O O O O O W O O O O O W O O O O", "tags": "11110010100100000000010111100001010100101010001010110011000111111111001122212222211122112112121211111212111212122212112122121212122112212111212211111111111111111111111111111111", "positions_angstrom": [[7.024, 4.764, 9.16], [5.208, 2.388, 11.944], [1.446, 1.936, 10.972], [2.728, 8.542, 11.804], [0.617, 8.298, 5.854], [5.634, 7.336, 8.535], [5.358, 3.957, 11.501], [6.863, 6.361, 8.985], [1.12, 8.889, 12.035], [8.092, 10.269, 7.931], [0.619, 5.64, 5.99], [4.89, 7.932, 9.908], [3.835, 1.949, 5.364], [0.667, 4.243, 6.82], [4.625, 6.351, 7.709], [8.202, 0.136, 6.336], [4.425, 3.103, 7.606], [7.179, 9.641, 5.524], [0.771, 4.534, 8.419], [8.822, 2.155, 8.565], [4.677, 1.736, 8.444], [5.706, 4.124, 9.903], [8.435, 2.931, 7.198], [2.889, 9.491, 9.416], [6.556, 4.751, 12.275], [2.494, 4.816, 11.332], [4.169, 1.259, 11.373], [1.352, 7.004, 6.45], [7.817, 1.752, 6.213], [5.42, 7.312, 5.363], [9.778, 3.491, 6.498], [0.576, 9.432, 10.595], [3.579, 0.453, 6.007], [10.487, 1.806, 11.622], [2.006, 3.444, 6.388], [3.834, 8.973, 10.625], [9.753, 10.49, 5.856], [1.272, 7.04, 8.084], [2.517, 5.812, 10.045], [5.799, 8.831, 5.929], [4.691, 10.218, 11.279], [2.869, 7.014, 5.902], [2.614, 1.265, 11.907], [7.788, 0.97, 8.979], [6.238, 1.427, 8.768], [0.658, 9.84, 6.352], [8.235, 4.571, 10.21], [2.009, 0.063, 5.797], [10.487, 6.174, 10.316], [0.725, 9.852, 7.961], [8.701, 0.614, 13.115], [8.352, 8.538, 13.739], [3.978, 0.544, 7.585], [3.627, 3.347, 6.21], [0.065, 6.097, 11.945], [1.362, 1.207, 9.537], [5.976, 8.555, 7.522], [4.214, 4.76, 5.611], [7.401, 4.099, 7.721], [1.406, 5.304, 12.426], [0.276, 7.584, 12.471], [3.955, 1.815, 9.856], [8.1, 4.452, 11.823], [1.126, 5.901, 9.206], [8.918, 1.505, 11.783], [3.98, 4.697, 11.922], [1.396, 10.105, 9.366], [9.206, 5.411, 12.503], [4.566, 9.791, 5.446], [4.319, 6.324, 6.106], [8.168, 0.739, 10.547], [1.877, 3.453, 10.756], [6.872, 4.362, 24.105], [9.46, 2.609, 25.204], [4.209, 9.611, 25.197], [2.416, 4.603, 19.927], [9.462, 9.608, 25.201], [8.313, 0.862, 25.629], [5.463, 6.11, 23.621], [2.741, 6.111, 23.816], [1.626, 4.362, 24.108], [5.192, 6.061, 21.437], [0.29, 9.938, 17.485], [0.183, 2.535, 21.544], [9.459, 6.107, 25.203], [5.503, 4.364, 25.58], [9.362, 8.14, 21.205], [1.305, 4.566, 21.786], [0.253, 7.864, 25.57], [3.885, 3.779, 15.224], [6.958, 5.316, 15.29], [1.626, 7.862, 24.1], [1.826, 1.692, 15.411], [8.311, 4.362, 25.632], [3.67, 9.923, 20.691], [0.252, 4.357, 25.578], [6.644, 6.083, 20.008], [1.519, 0.819, 22.006], [10.201, 5.855, 18.129], [2.748, 7.981, 20.306], [6.277, 0.822, 21.949], [6.875, 7.857, 24.102], [8.423, 4.37, 18.19], [2.739, 2.614, 23.82], [0.098, 8.56, 15.192], [6.099, 3.746, 17.111], [9.548, 1.787, 18.263], [0.214, 2.604, 23.622], [5.402, 2.644, 21.509], [7.993, 6.108, 23.81], [6.696, 7.79, 22.027], [5.46, 2.62, 23.621], [6.876, 0.862, 24.102], [2.738, 9.612, 23.809], [10.48, 9.782, 21.527], [5.502, 0.863, 25.569], [7.911, 7.833, 19.696], [5.549, 9.413, 21.451], [8.313, 7.854, 25.629], [6.618, 4.311, 21.952], [7.988, 2.613, 23.815], [3.062, 7.865, 25.627], [9.512, 0.969, 21.32], [4.209, 2.613, 25.206], [1.364, 7.904, 22.0], [1.623, 0.861, 24.102], [4.197, 1.092, 14.089], [3.062, 0.86, 25.628], [4.203, 7.009, 15.206], [0.211, 9.613, 23.616], [5.503, 7.862, 25.573], [5.047, 5.333, 15.811], [7.842, 4.457, 20.201], [3.062, 4.365, 25.637], [4.211, 6.112, 25.206], [0.057, 6.328, 21.517], [5.462, 9.607, 23.614], [6.252, 8.934, 19.712], [9.237, 5.947, 20.037], [3.714, 6.18, 19.974], [0.218, 6.107, 23.623], [1.801, 2.495, 20.204], [0.253, 0.857, 25.576], [7.985, 9.609, 23.82], [2.487, 0.708, 18.281], [6.906, 1.201, 17.852], [8.799, 10.444, 15.849], [2.539, 0.762, 19.967], [4.463, 1.494, 16.964], [4.316, 8.043, 16.821], [8.565, 0.502, 17.717], [8.144, 4.344, 16.332], [3.515, 1.976, 15.387], [9.686, 5.223, 16.153], [3.932, 3.725, 18.508], [2.833, 9.151, 15.963], [4.169, 7.803, 21.754], [8.612, 9.821, 19.036], [5.267, 2.582, 18.249], [4.36, 1.663, 19.932], [1.018, 4.418, 18.556], [5.655, 9.075, 16.713], [1.303, 9.722, 20.006], [1.221, 6.542, 19.889], [9.257, 3.879, 21.439], [9.384, 9.782, 14.2], [6.458, 2.978, 19.722], [8.259, 2.903, 12.184], [8.755, 7.323, 18.014], [3.296, 8.372, 18.347], [0.535, 9.922, 13.166], [1.166, 8.737, 16.596], [8.372, 2.802, 15.647], [1.107, 7.081, 17.254], [5.008, 6.415, 17.468], [4.082, 4.159, 21.395]]}, "structure_after_r2SCAN": {"cell_angstrom": [10.5, 10.5, 31.0], "elements": "Si O Si O O Si Si O Si O O O O Si O Si O O O O Si O Si O O Si Si Si O O O O Si O O Si O O O Si O O O Si O Si O O O O O O O Si Si O O O O O O O Si Si Si O Si O O Si O O Hf Hf Hf Hf Hf O O O Hf Hf O Hf Hf O O O O O O Hf O O O O O O Hf Hf O Hf O O O O O O Hf O O O Hf O Hf O Hf Hf O O O O O Hf O Hf O O O O O Hf Hf O Hf Hf O O O O O O O O O O O W O W W W W O O O O O W O O O O O O W O O O O O W O O O O", "tags": "11110010100100000000010111100001010100101010001010110011000111111111001122212222211122112112121211111212111212122212112122121212122112212111212211111111111111111111111111111111", "positions_angstrom": [[7.047, 4.765, 9.174], [5.299, 2.328, 11.923], [1.503, 1.858, 11.03], [2.819, 8.433, 11.747], [0.617, 8.298, 5.854], [5.634, 7.336, 8.535], [5.402, 3.902, 11.516], [6.863, 6.361, 8.985], [1.229, 8.789, 11.975], [8.092, 10.269, 7.931], [0.619, 5.64, 5.99], [4.938, 7.882, 9.915], [3.835, 1.949, 5.364], [0.667, 4.243, 6.82], [4.625, 6.351, 7.709], [8.202, 0.136, 6.336], [4.425, 3.103, 7.606], [7.179, 9.641, 5.524], [0.771, 4.534, 8.419], [8.822, 2.155, 8.565], [4.677, 1.736, 8.444], [5.735, 4.134, 9.931], [8.435, 2.931, 7.198], [2.932, 9.412, 9.364], [6.617, 4.616, 12.367], [2.528, 4.754, 11.324], [4.242, 1.216, 11.365], [1.352, 7.004, 6.45], [7.817, 1.752, 6.213], [5.42, 7.312, 5.363], [9.778, 3.491, 6.498], [0.641, 9.316, 10.555], [3.579, 0.453, 6.007], [10.547, 1.649, 11.661], [2.006, 3.444, 6.388], [3.886, 8.928, 10.58], [9.753, 10.49, 5.856], [1.272, 7.04, 8.084], [2.555, 5.73, 10.017], [5.799, 8.831, 5.929], [4.741, 10.182, 11.183], [2.869, 7.014, 5.902], [2.712, 1.24, 11.955], [7.788, 0.97, 8.979], [6.238, 1.427, 8.768], [0.658, 9.84, 6.352], [8.233, 4.509, 10.249], [2.009, 0.063, 5.797], [10.529, 6.151, 10.321], [0.725, 9.852, 7.961], [8.849, 0.366, 13.144], [8.76, 8.359, 14.12], [3.978, 0.544, 7.585], [3.627, 3.347, 6.21], [0.112, 6.051, 11.944], [1.442, 1.132, 9.59], [5.976, 8.555, 7.522], [4.214, 4.76, 5.611], [7.401, 4.099, 7.721], [1.481, 5.314, 12.42], [0.309, 7.552, 12.453], [3.98, 1.824, 9.869], [8.165, 4.325, 11.863], [1.156, 5.887, 9.2], [8.979, 1.35, 11.843], [4.01, 4.609, 11.919], [1.444, 10.044, 9.35], [9.286, 5.304, 12.493], [4.566, 9.791, 5.446], [4.319, 6.324, 6.106], [8.191, 0.705, 10.55], [1.845, 3.398, 10.813], [8.034, 3.786, 23.918], [10.622, 2.033, 25.016], [5.371, 9.035, 25.009], [3.491, 4.029, 19.684], [10.624, 9.032, 25.014], [9.475, 0.286, 25.442], [6.625, 5.534, 23.433], [3.904, 5.535, 23.629], [2.788, 3.786, 23.92], [6.288, 5.445, 21.253], [1.107, 9.679, 17.42], [1.288, 1.943, 21.354], [10.621, 5.531, 25.016], [6.665, 3.788, 25.393], [10.513, 7.522, 21.161], [2.416, 3.983, 21.563], [1.415, 7.288, 25.382], [4.836, 3.278, 15.031], [7.953, 4.894, 15.067], [2.788, 7.286, 23.912], [2.743, 1.305, 15.593], [9.474, 3.786, 25.444], [4.794, 9.34, 20.509], [1.414, 3.781, 25.39], [7.744, 5.512, 19.838], [2.695, 0.248, 21.786], [11.262, 5.42, 17.981], [3.877, 7.412, 20.138], [7.406, 0.262, 21.755], [8.037, 7.28, 23.914], [9.496, 3.95, 17.956], [3.901, 2.038, 23.632], [0.776, 8.419, 15.076], [7.196, 3.195, 16.859], [10.466, 1.423, 18.619], [1.376, 2.028, 23.434], [6.527, 2.076, 21.315], [9.155, 5.532, 23.622], [7.873, 7.256, 21.82], [6.622, 2.044, 23.433], [8.038, 0.286, 23.914], [3.901, 9.036, 23.621], [11.608, 9.19, 21.353], [6.664, 0.287, 25.381], [8.981, 7.271, 19.7], [6.662, 8.862, 21.273], [9.475, 7.278, 25.442], [7.756, 3.736, 21.762], [9.15, 2.037, 23.628], [4.224, 7.289, 25.439], [10.628, 0.366, 21.371], [5.372, 2.037, 25.019], [2.535, 7.329, 21.823], [2.785, 0.285, 23.915], [4.778, 0.61, 13.871], [4.224, 0.284, 25.44], [5.051, 6.509, 14.9], [1.373, 9.037, 23.429], [6.665, 7.286, 25.385], [5.997, 4.878, 15.438], [8.962, 3.88, 19.994], [4.224, 3.789, 25.45], [5.373, 5.536, 25.018], [1.208, 5.77, 21.344], [6.624, 9.031, 23.426], [7.366, 8.396, 19.531], [10.347, 5.371, 19.91], [4.8, 5.594, 19.803], [1.38, 5.531, 23.435], [2.879, 1.924, 19.948], [1.415, 0.28, 25.388], [9.147, 9.033, 23.632], [3.61, 0.078, 18.095], [7.951, 0.613, 17.922], [9.613, 10.32, 15.949], [3.674, 0.198, 19.782], [5.571, 0.963, 16.712], [5.163, 7.526, 16.547], [9.677, 0.049, 17.953], [9.206, 3.996, 16.099], [4.418, 1.497, 15.297], [10.693, 4.967, 15.951], [5.005, 3.15, 18.308], [3.635, 8.7, 15.8], [5.328, 7.218, 21.567], [9.762, 9.362, 19.268], [6.376, 2.06, 18.007], [5.455, 1.093, 19.751], [2.129, 3.97, 18.269], [6.495, 8.556, 16.411], [2.424, 9.142, 19.82], [2.307, 6.024, 19.68], [10.343, 3.228, 21.217], [9.793, 9.68, 14.257], [7.498, 2.513, 19.507], [8.352, 2.778, 12.248], [9.85, 6.918, 17.986], [4.374, 7.789, 18.172], [0.826, 9.881, 13.112], [1.924, 8.482, 16.406], [9.576, 2.516, 15.348], [1.975, 6.84, 17.061], [5.906, 5.867, 17.121], [5.202, 3.579, 21.217]]}, "run_times": ["melt and quench of 2 cells with the learned potential PET-MAD, 64 runs (176 atoms): 2,266 to 5,828 s each on 4 vCPUs (AMD EPYC, Intel Xeon).", "r²SCAN relaxation, 126 runs (176 atoms): 113 to 816 s each on 16 vCPUs (AMD EPYC, Intel Xeon).", "HSE06 single point, 4 runs (176 atoms): 574 to 992 s each on 16 vCPUs (AMD EPYC, Intel Xeon).", "r²SCAN relaxation (176 atoms): 554 s on 16 vCPUs (AMD EPYC)."]}